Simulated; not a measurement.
{"formula": "Mn2TaAl", "space_group": "P4/mmm", "property": "optical response and colour of a metal", "method": {"name": "r²SCAN", "program": "dft", "known_error": "In our tests on 21 metals, its reflectance near 633 nm missed the measured one by 4 percentage points in the median, but by 19 to 28 in copper, TiN and AuAl₂, and in an earlier test by 38 in VN."}, "notes": ["The spectrum is that of independent particles, without local fields or spin–orbit coupling. The free electrons' damping isn't calculated, but taken as 0.1 eV. The transitions between bands are smeared by 0.1 eV, and their lifetimes, which would smooth peaks and dips, are left out.", "A reflectance is a flat surface's at normal incidence, and the colour is that of its mirror reflection in daylight. They and ε are means over polarisations. The film is free-standing and has that mean ε, and the sunlight is AM1.5G. The sphere is far smaller than the wavelength, and a value for a range is a mean over photon energy.", "These are the figures of the magnetic order that is given, and can change much with that order. The plasma energy and colour can be far off if the moments are false.", "The lowest plasmon is taken as the first energy at which ε₁ rises through zero with an ε₂ under 2, or under 5 if that zero is sharp. The strongest peak of energy loss can lie far higher. Over 8 eV ε₁ often grazes zero, so the plasmon can be many eV wide, and another zero could have counted. Its energy hasn't been tested against measurement.", "The remaining notes are on the crystal's structure and ground state.", "The magnetic orders were compared without spin–orbit coupling, which is strong on Ta, and can change which is lowest.", "r²SCAN can give a metal moments that are too large, or that the real one lacks, and can choose the wrong order."], "caution": "The crystal's structure or ground state is in some doubt; see the notes after the results.", "values": {"unscreened_plasma_energy_of_free_electrons_eV": 4.08, "least_unscreened_plasma_energy_over_polarisations_eV": 3.73, "polarisation_of_plasmon_and_onset": "along c", "lowest_plasmon_eV": 18.88, "interband_onset_eV": null, "reflectance_percent": {"450 nm": 49, "550 nm": 48, "633 nm": 49, "650 nm": 50}, "permittivity_at_633_nm": {"ε1": 3.6, "ε2": 18}, "interband_ε2": {"0.5 eV": 36, "0.75 eV": 35, "1 eV": 35, "1.25 eV": 27, "1.5 eV": 22, "2 eV": 18, "3 eV": 17, "5 eV": 10}, "colour_CIELAB": {"L*": 75, "a*": 1, "b*": -1, "C*": 2}, "sunlight_absorbed_by_an_opaque_piece_percent": 46, "daylight_through_a_10_nm_film_percent": 25, "width_of_hyperbolic_range_eV": 0.0, "absorption_of_a_small_sphere_in_water_um2_per_um3": {"400 to 700 nm": 12, "700 to 1350 nm": 5.4}, "mean_interband_ε2_from_800_to_2500_nm": 31}, "structure": {"cell": {"a": 4.279, "c": 3.165}, "sites": [["Mn", "2e", 0, 0.5, 0.5], ["Ta", "1a", 0, 0, 0], ["Al", "1c", 0.5, 0.5, 0]], "relaxed_in": "r²SCAN", "starting_structure": "a calculated one from the Open Quantum Materials Database"}, "ground_state": {"method": "r²SCAN", "program": "dft", "energy_above_hull_meV_per_atom": 60, "magnetic_order": "ferrimagnetic"}, "notes_on_the_results": {"notes": ["The free electrons' plasma energy is 4.08 eV (3.7 across c and 4.7 along c). The plasmon is given for light polarised along c, where the crystal conducts best. That polarisation's ε₁ first rises through zero at 1.40 eV, but with an ε₂ of 24 that is too damped to count as a plasmon. The lowest zero that is sharp, or has little loss, is the plasmon at 18.88 eV.", "Up to 8 eV, the mean ε₂ of the transitions between bands has a local peak of 36 at 0.5 eV. For light polarised along c, the ε₂ of the transitions between bands is already over 1 at 0.3 eV, the lowest energy that is looked at, so no onset is given. A clear window, in which it stays under 1 just above the plasmon, is looked for only where the plasmon lies under 5 eV.", "At 633 nm, depending on the polarisation, it reflects 49% across c and 51% along c, a contrast of 3 points by the unrounded values.", "The absorption of a small sphere of it in water has no strong, clear peak between 0.5 and 5 eV, but rises to 52 μm² per μm³ by 5 eV. The sphere's plasmon needs ε₁ near −3.5 and a small ε₂.", "From 0.66 eV to 1.39 eV, ε₁ is negative for one polarisation and positive for another, and that is the widest of several such stretches. But to count as hyperbolic it has to be larger in size than ε₂ in both, and no such range is 0.05 eV wide. Within that stretch it comes nearest at 0.79 eV, where ε is 7.0 + 38i across c and −7.1 + 39i along c.", "The remaining notes are on the crystal's structure and ground state.", "Another structure of this formula, one from the Materials Project in space group Fm-3m, lies 35 meV per atom below the crystal."]}, "run_times": {"this_property": ["r²SCAN single point with independent-particle optics (4 atoms, 3,630 k-points, 1,815-point k-mesh for the optics, 61 bands, k·p interpolation between the k-points, spin-polarised): 2.3 min on 4 vCPUs (Intel Xeon)."]}}